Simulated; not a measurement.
{"formula": "Hg3MoSe2F6", "space_group": "P-1", "property": "refractive index and optical absorption", "method": {"name": "r²SCAN+U by independent particles, moved to HSE06's gap, without excitons, local fields, phonons or spin–orbit coupling", "program": "dft", "known_error": "We have no test on magnets, and in our tests on 54 other crystals with direct gaps over 1.2 eV, it missed the refractive index measured below the gap by 3% on average."}, "notes": ["In a magnet one shift for all transitions is crude, and those within an ion's own shell, which colour many such crystals, are missing. If p, d or f levels of Hg form a band edge, spin–orbit coupling mixes them, which can brighten a weak or forbidden transition, though not one that parity forbids, and can shrink the spread between polarisations.", "Spin–orbit coupling, which is left out, may change the gap and this spectrum.", "The onsets share the error of HSE06's gap. In our one test on a magnet of a 4d or 5d metal HSE06's gap was about 2 eV wider than the measured one, and in 44 magnetic insulators of 3d metals it missed by 0.7 eV on average.", "The remaining notes are on the crystal's structure and ground state.", "The gap in r²SCAN+U may be too narrow, but a U on Mo or W can also open a gap in a crystal that is really a metal.", "r²SCAN+U can choose the wrong magnetic order, or give one to a crystal that really has none.", "With a U, an order of the d orbitals can distort a crystal far more than it really does."], "caution": "Some of these results are doubtful; see the notes after them.", "values": {"refractive_index_at_long_wavelengths": 2.18, "electronic_permittivity": 4.77, "refractive_index_at_589_nm": 2.32, "refractive_index_at_589_nm_by_polarisation": {"at 27° from a": 2.15, "at 4° from b": 2.33, "at 46° from c": 2.48}, "birefringence_at_long_wavelengths": 0.273, "birefringence_at_589_nm": 0.338, "abbe_number": null, "onset_of_direct_absorption_at_1_per_μm_eV": 2.71, "onset_above_band_gap_eV": 0.99, "onset_of_direct_absorption_at_10_per_μm_eV": 3.8, "direct_absorption_at_589_nm_per_μm": 0.15, "efficiency_of_an_ideal_solar_cell_0.5_μm_thick_by_direct_absorption_percent": 8.0}, "structure": {"cell": {"a": 4.856, "b": 7.139, "c": 7.594, "alpha": 117.8, "beta": 101.74, "gamma": 90.01}, "sites": [["Hg", "1a", 0, 0, 0], ["Hg", "1c", 0, 0.5, 0], ["Hg", "1f", 0.5, 0, 0.5], ["Mo", "1g", 0, 0.5, 0.5], ["Se", "2i", 0.3639, 0.8084, 0.1159], ["F", "2i", 0.2112, 0.3621, 0.6581], ["F", "2i", 0.2255, 0.777, 0.6578], ["F", "2i", 0.2341, 0.3994, 0.3008]], "relaxed_in": "r²SCAN+U (U = 2.7 eV on Mo)", "starting_structure": "a calculated one from the Alexandria database"}, "ground_state": {"method": "r²SCAN+U", "program": "dft", "energy_above_hull_meV_per_atom": 0, "magnetic_order": "ferromagnetic", "kind_of_order_is_decided_in_this_method": false}, "notes_on_the_results": {"notes": ["Every transition is moved up by 0.29 eV, which makes the least direct gap 1.71 eV, as in HSE06. That is also its band gap.", "The transition across r²SCAN+U's least direct gap, at Γ, is forbidden or nearly so: its Kane energy 2|p|²/m is under 0.01 eV. The first transition at that point whose mean Kane energy is 1 eV or more lies 1.95 eV higher.", "Direct absorption that is under 1 per μm, but can still matter in a thick piece, begins at the least direct gap of 1.71 eV.", "Some polarisation reaches 1 per μm at 2.29 eV, but from 2.37 to 2.63 eV none does, and only at 3.66 eV do they all. The first polarisation lies nearly perpendicular to the ab plane and the last at 32° from b, 70° apart. In between, the strongest absorption falls back to 0.56 per μm, at 2.48 eV.", "Up to 9 eV, the mean ε₂, smoothed by 0.1 eV, has peaks of 0.24 at 2.8 eV, 9.3 at 4.8 eV and 3.9 at 8.0 eV.", "Light of 589 nm lies above the direct gap, so the index there is the real part of a complex one, which we haven't tested and which can change fast with the wavelength. The mean index rises by 0.1052 from 656 to 486 nm, for an Abbe number of 12.6, which doesn't count, since the crystal absorbs at or near those wavelengths.", "Sunlight (AM1.5G) offers 22.1 mA/cm² above the band gap of 1.71 eV, of which a film 500 nm thick on a mirror, with no reflection at its front, absorbs 6.3. With only the radiative loss of a perfect absorber with that gap, a film's efficiency would be 8.0%.", "A weaker band lies below the main absorption, and the onset at 1 per μm may be either's.", "The remaining notes are on the crystal's structure and ground state.", "The crystal's relaxation began in space group C2/m with 12 atoms in the primitive cell, and didn't keep that symmetry.", "The magnetic order is undecided, since the lowest states are too close to rank with confidence.", "The gap depends on the order: in r²SCAN+U and on the same k-points, another state, with opposed spins and no net moment, has a gap that is 0.09 eV wider."]}, "run_times": {"this_property": ["HSE06 single point with band energies, 2 runs (12 atoms, 45 k-points, bands at 8 k-points, spin-polarised): 80 to 88 s each on 16 vCPUs (Intel Xeon).", "PBEsol+U single point, 2 runs (12 atoms, 12 k-points, spin-polarised): 10 to 11 s each on 4 vCPUs (Intel Xeon).", "PBEsol+U search for the lowest filling of the orbitals (12 atoms, 12 k-points, spin-polarised, light settings): 90 s on 4 vCPUs (Intel Xeon).", "r²SCAN+U single point with independent-particle optics (12 atoms, 200 k-points, 125 bands, k·p interpolation between the k-points, spin-polarised): 2.0 min on 16 vCPUs (Intel Xeon).", "r²SCAN+U single point with independent-particle optics (12 atoms, 200 k-points, 1 k-point for the optics, 22 empty bands, spin-polarised): 78 s on 16 vCPUs (Intel Xeon).", "Together these used 1.8 vCPU-hours."]}}